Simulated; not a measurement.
{"formula": "LaAuZnIn", "space_group": "F-43m", "property": "Mössbauer parameters", "of": {"nucleus": "197Au"}, "method": {"name": "r²SCAN", "program": "dft", "known_error": "In our tests on ten salts, and no alloy, its splittings missed the measured ones by 0.4 mm/s on average, and by as much where they were small."}, "notes": ["The parameters are for atoms at rest. They are calculated with harder PAW data than usual. Velocities are for the γ ray of 77.3 keV.", "The line was fitted to shifts from −1.47 to +2.45 mm/s, so one outside that range may be further off.", "The values leave out spin–orbit coupling."], "values": {"sites": {"Au": {"isomer_shift_mm_per_s": null, "quadrupole_splitting_mm_per_s": 0}}}, "structure": {"cell": {"a": 7.13}, "sites": [["La", "4a", 0, 0, 0], ["Au", "4c", 0.25, 0.25, 0.25], ["Zn", "4d", 0.75, 0.75, 0.75], ["In", "4b", 0.5, 0.5, 0.5]], "relaxed_in": "r²SCAN", "starting_structure": "a calculated one from the Alexandria database"}, "ground_state": {"method": "r²SCAN", "program": "dft", "energy_above_hull_meV_per_atom": 88, "magnetic_order": "none"}, "notes_on_the_results": {"notes": ["At Au the isomer shift comes out as +5.01 mm/s.", "By Löwdin's projections, Au's d orbitals hold 9.60 electrons. These counts move charge from anions to cations, so they compare only between sites with like neighbours, and to about 0.03 electron.", "The isomer shift is against a source in Pt, from the density at the nucleus by a straight line that is fitted to the measured shifts of 12 sites. It misses those by nearly a fifth of their range, so the shift isn't given as a value."]}, "run_times": {"this_property": ["r²SCAN single point with electric field gradients, 2 runs (4 atoms, 800 eV cutoff): 47 s (16×16×16 k-mesh) and 78 s (22×22×22 k-mesh) on 4 vCPUs (AMD EPYC).", "r²SCAN single point (4 atoms, 13×13×13 k-mesh): 12 s on 4 vCPUs (AMD EPYC).", "Together these used 9.1 vCPU-minutes."]}}